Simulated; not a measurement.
{"formula": "Sm7VO4Se8", "space_group": "Pbam", "property": "orbital make-up of the electronic states", "method": {"name": "r²SCAN, with Löwdin's projections of the states", "program": "our DFT code", "known_error": "In our tests on 61 crystals, our DFT code and VASP agreed within 0.05 eV on a centre and 1 point on a share nine times in ten, but another choice of orbitals often changes a share by 10 to 60% of itself, and typically moves a centre by 0.1 eV, or by 0.3 for an early metal's d and 0.7 for a metal's p."}, "notes": ["Our DFT code projects the states on free atoms' orbitals, made orthogonal by Löwdin's method, and our own script averages over energy, so counts and shares are approximate.", "A shell's centre is the mean energy of the middle 80% of its filled states, over all its element's atoms, and its marks are the means around their 10% and 90% points. Its count includes its share of the bonds, so a formally empty shell has one too.", "What a shell has below the lowest energy that is counted, as in the 2s bands of N, O and F, is left out, so its count can be short.", "Energies are from the valence-band top, and states are counted down to −12 eV. A shell may have gaps between its marks, so its centre is a mean and needn't be a level. Weight in a distant band can pull a mark far out, and the centre too.", "The shares of the highest filled and the lowest empty state are means over any states that are degenerate with them. Those within 0.3 eV can differ, since a flatter band nearby can outweigh that state.", "The rest of the states lies in shells that aren't named, such as most elements' outer s, or in no orbital, as between the atoms. Most metals' empty p shells aren't projected on, so their neighbours' counts and shares take in part of that weight.", "The d shell of Sm is wide enough to take in part of the neighbours' states, so its weight in the filled states can be too high.", "These states are calculated without spin–orbit coupling, which would split Se 4p.", "The remaining notes are on the crystal's structure and ground state.", "Sm is calculated as trivalent, with its 4f electrons held in the core, so their moment and levels are left out. Its PAW file is pslibrary's, regenerated with an added f projector that was set by agreement with VASP.", "Sm's empty 4f level may really lie below the conduction band, and narrow the gap.", "r²SCAN can choose the wrong magnetic order, or give one to a crystal that really has none."], "caution": "The crystal's structure or ground state is in some doubt; see the notes after the results.", "structure": {"cell": {"a": 14.25, "b": 15.582, "c": 3.973}, "sites": [["Sm", "2a", 0, 0, 0], ["Sm", "4g", 0.2099, 0.3816, 0], ["Sm", "4h", 0.0075, 0.3117, 0.5], ["Sm", "4h", 0.219, 0.1647, 0.5], ["V", "2c", 0, 0.5, 0], ["O", "4g", 0.0454, 0.3823, 0], ["O", "4h", 0.1725, 0.3122, 0.5], ["Se", "4g", 0.0689, 0.1725, 0], ["Se", "4g", 0.1565, 0.7354, 0], ["Se", "4h", 0.1189, 0.5321, 0.5], ["Se", "4h", 0.1454, 0.9717, 0.5]], "relaxed_in": "r²SCAN", "starting_structure": "a measured one from the Crystallography Open Database"}, "values": {"filled_shells": {"Sm 5d": {"electrons_per_atom": 1.4, "centre_eV": -3.34, "lower_mark_eV": -4.9, "upper_mark_eV": -1.7}, "V 3d": {"electrons_per_atom": 3.3, "centre_eV": -2.06, "lower_mark_eV": -5.1, "upper_mark_eV": -0.1}, "O 2p": {"electrons_per_atom": 4.9, "centre_eV": -4.13, "lower_mark_eV": -5.3, "upper_mark_eV": -2.3}, "Se 4p": {"electrons_per_atom": 4.7, "centre_eV": -2.54, "lower_mark_eV": -4.1, "upper_mark_eV": -1.3}}, "shares_within_0.3_eV_of_the_valence_band_top_percent": {"V 3d": 75, "O 2p": 12, "Se 4p": 8, "Sm 5d": 4, "the rest": 1}, "shares_within_0.3_eV_of_the_conduction_band_bottom_percent": {"V 3d": 80, "O 2p": 9, "Sm 5d": 5, "Se 4p": 4, "the rest": 1}, "shares_of_the_highest_filled_state_percent": {"V 3d": 72, "Se 4p": 12, "O 2p": 10, "Sm 5d": 4, "the rest": 2}, "shares_of_the_lowest_empty_state_percent": {"V 3d": 81, "O 2p": 12, "Sm 5d": 6, "the rest": 2}, "other_spins_edge_below_the_valence_band_top_eV": 0.73, "other_spins_edge_above_the_conduction_band_bottom_eV": 0.5, "top_and_bottom_have_opposite_spins": false}, "ground_state": {"method": "r²SCAN", "program": "our DFT code", "energy_above_hull_meV_per_atom": 0, "magnetic_order_without_4f_moments": "ferromagnetic", "kind_of_order_is_decided_in_this_method": false}, "notes_on_the_results": {"notes": ["The remaining notes are on the crystal's structure and ground state.", "The magnetic order is undecided, since the lowest states are too close to rank with confidence.", "Without a U, the gap in r²SCAN of a compound with moments on an open d shell can be several times too narrow."]}, "run_times": {"this_property": ["Our DFT code, r²SCAN single point with density of states (40 atoms, 72 k-points, 224-point k-mesh for the density of states, spin-polarised): 10 min on 16 vCPUs (AMD EPYC)."]}}